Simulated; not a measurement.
{"formula": "TaCoNiZn", "space_group": "F-43m", "property": "magnetocrystalline anisotropy and orbital moments", "method": {"name": "r²SCAN with spin–orbit coupling, by second variation with a local stand-in for r²SCAN's exchange–correlation kernel in the spins' response", "program": "dft", "known_error": "We haven't tested its orbital moments against measurements."}, "notes": ["Orbital moments are means over a site's atoms, within atomic spheres, in second variation, and positive where parallel to the atom's spin.", "The finest k-mesh has 729 points, with 42 empty bands and a smearing of 0.1 eV.", "The remaining notes are on the crystal's structure and ground state.", "r²SCAN puts the magnetic metals Cr, Fe and Co too low in energy beside many of their compounds, so one that has been made can seem unstable, most of all where that element is among its competing phases.", "r²SCAN can give a metal moments that are too large, or that the real one lacks, and can choose the wrong order."], "structure": {"cell": {"a": 5.916}, "sites": [["Ta", "4a", 0, 0, 0], ["Co", "4c", 0.25, 0.25, 0.25], ["Ni", "4d", 0.75, 0.75, 0.75], ["Zn", "4b", 0.5, 0.5, 0.5]], "relaxed_in": "r²SCAN", "starting_structure": "a calculated one from the Open Quantum Materials Database"}, "values": {"anisotropy_constant_MJ_per_m3": null, "spin_magnetisation_T": 0.44, "orbital_moments_μB": {"spins along a": {"Ta": -0.01, "Co": 0.062, "Ni": 0.043}}}, "ground_state": {"method": "r²SCAN", "program": "dft", "energy_above_hull_meV_per_atom": 11, "magnetic_order": "ferromagnetic"}, "notes_on_the_results": {"notes": ["Spin–orbit coupling is added to the collinear state by second variation. In r²SCAN the spin moments within atomic spheres are Co 1.43, Ni 0.58 μB.", "The crystal and its order are cubic, so to second order in the coupling no direction is favoured. The fourth-order constant that is left isn't calculated. In a metal it is usually some hundredths of a MJ/m³, but can be much more where an atom has a large orbital moment."]}, "run_times": {"this_property": ["r²SCAN single point with force-theorem magnetic anisotropy (4 atoms, 9×9×9 k-mesh, spin-polarised): 66 s on 4 vCPUs (Intel Xeon)."]}}